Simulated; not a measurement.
{"formula": "SrC2O2N2", "space_group": "R3c", "property": "point defect", "of": {"defect": "Ni on Sr's site"}, "method": {"name": "r²SCAN supercell at one k-point, searched from several starting structures in PBEsol, corrected for its size, and set against HSE06's band edges", "program": "VASP 6.6.1, with our DFT code for the band edges and the permittivity, and pydefect 0.10.1 for the correction", "known_error": "Twenty-nine levels of Ti to Cu, nearly all in tetrahedral semiconductors, were 0.2 eV from measured ones on average, but both in gaps of over 3.5 eV were 0.8 too high; formation energies were 0.5 eV off for Schottky and Frenkel pairs, nearly all in halides, and a like calculation of neutral oxygen vacancies was 0.8 eV off."}, "notes": ["Charges from +2 to −2 were calculated, in a supercell of 84 atoms whose images lie 10.8 Å apart. There, at one mean-value k-point, away from Γ, VASP relaxed 27 defect structures with PBEsol, and then, with r²SCAN, the best at each charge that the defect held. A relaxation stops, often at its first step in the second functional, once it is predicted to gain under 4 meV more in the first or 8 meV in the second, and that gain is counted. One that runs out of steps may have up to 50 meV left. The size correction (after Kumagai and Oba) uses a static permittivity of 8.8 to 8.9 by axis.", "An electron that might trap itself beside it wasn't sought. Only the nearest neighbours are listed, so longer bonds may be left out.", "The remaining notes are on the crystal's structure and ground state.", "The gap in r²SCAN is typically 20 to 30% too narrow, by our tests."], "caution": "Some of these results are doubtful; see the notes after them.", "values": {"stable_charges": null, "transition_levels": null, "formation_energy_with_fermi_level_at_valence_band_top_eV": null, "formation_energy_with_fermi_level_in_mid_gap_eV": null}, "structure": {"cell": {"a": 11.914, "c": 12.56}, "sites": [["Sr", "18b", 0.0049, 0.3573, 0], ["C", "18b", 0.1204, 0.022, 0.1416], ["C", "18b", 0.1263, 0.0423, 0.8811], ["O", "18b", 0.141, 0.4278, 0.8132], ["O", "18b", 0.1704, 0.4175, 0.5421], ["N", "18b", 0.023, 0.1247, 0.6405], ["N", "18b", 0.0442, 0.1306, 0.3827]], "relaxed_in": "r²SCAN", "starting_structure": "a measured one from the Crystallography Open Database"}, "ground_state": {"method": "r²SCAN", "program": "our DFT code", "energy_above_hull_meV_per_atom": 0, "magnetic_order": "none"}, "notes_on_the_results": {"notes": ["The band edges are HSE06's, by our DFT code, 5.4 eV apart. Aligned by the mean electrostatic potential, HSE06's valence-band top lies 0.54 eV below r²SCAN's, and its conduction-band bottom 0.39 eV above r²SCAN's, whose gap is 4.45 eV with the supercell's settings. Unless it is said below, a deep level stays put while those edges move, so its depth changes by that edge's shift.", "The defect's levels aren't settled, since at a charge of −1 a run didn't finish or didn't settle, and at a charge of −2 the whole cell rearranged. Started from the same rearrangement, the perfect supercell gains nothing that matters in PBEsol, so the rearrangement is the defect's own, and reaches too far for this cell.", "The study goes on without counting those runs of the defect, so none of the numbers below is settled. As the Fermi level rises through the gap, the defect's charge goes from 0 to −1, then −2. (0/−1) lies 3.56 eV above the valence-band top and 1.82 eV below the conduction-band bottom. (−1/−2) lies 4.69 eV above the valence-band top and 0.69 eV below the conduction-band bottom.", "At a charge of 0, with two unpaired electrons and 88% of the atoms' spin on one Ni, it has 3 O at 2.03 to 2.10 Å, 2 N at 2.21 to 2.63 Å and 1 C at 2.79 Å, where Sr had 6 O at 2.53 to 3.06 Å, 2 N at 2.60 Å and 1 C at 3.05 Å (of which 3 O are now 3.17 to 3.67 Å away), and lies 0.5 Å off the site, and 4 O atoms have moved 0.6 to 0.8 Å off their sites. At a charge of −1, with one unpaired electron and 93% of the atoms' spin on one Ni, it has 1 N at 1.96 Å and 2 O at 2.00 to 2.86 Å, where Sr had 6 O at 2.53 to 3.06 Å, 2 N at 2.60 Å and 1 C at 3.05 Å (of which 1 C is now 3.34 Å away, 4 O are now 2.98 to 3.92 Å away and 1 N is now 2.81 Å away), and lies 0.7 Å off the site. At a charge of −2, it has 1 O at 1.81 Å and 1 N at 1.81 Å, where Sr had 6 O at 2.53 to 3.06 Å, 2 N at 2.60 Å and 1 C at 3.05 Å (of which 1 C is now 4.65 Å away, 5 O are now 3.18 to 4.48 Å away and 1 N is now 4.16 Å away), and lies 1.8 Å off the site.", "Formation energy, not settled: 2.51 eV with the Fermi level in mid-gap (2.51 eV at the valence-band top and 0.00 eV at the conduction-band bottom), with chemical potentials, counted from the elements at 0 K, of 0.00 eV for Ni and −3.86 eV for Sr, in equilibrium with elemental C, elemental Ni, solid SrCN₂ from the Materials Project and solid SrCO₃ from the Materials Project. By these energies the crystal can't form from N₂ and O₂ at 1000 K and 1 bar (−1.03 eV for N and −1.10 eV for O), so the growth that needs the least of those gases is taken, whether or not it is the best.", "At a charge of −1 the defect can capture a hole from the valence-band top, which frees 3.56 eV. Its luminescence isn't settled, since its levels aren't, so these numbers are only for information. The atoms then move, by 8.3 amu^½ Å in mass-weighted distance, and give 1.62 eV to phonons, so the emission peaks at 1.94 eV. Of that relaxation, 0.40 eV is the correction for the cell's size, mostly for the ions' polarisation beyond it. The motion and its forces are only those within the cell. By the forces that set off that motion, the phonons' mean energy is 43 meV, and so the Huang–Rhys factor is 38. That makes the band 0.62 eV wide at half its height in the cold, and 0.75 eV at 300 K. The two states' parabolas cross 0.58 eV up, which is the classical barrier to capture without light. Any error in HSE06's gap passes into these energies.", "At a charge of 0, −1 and −2 at least one starting structure didn't settle, or rearranged the whole cell, and is left out. Where Ni has a partly filled d or f shell, its levels are less sure, since r²SCAN misplaces such a shell.", "These further numbers aren't settled. Another state at a charge of −2 isn't counted, since the whole cell rearranged. If it is counted, then by r²SCAN's own states, at +2, +1, 0, −1 and −2, (−1/−2) lies 0.77 eV below the conduction-band bottom."]}, "run_times": {"this_property": ["Our DFT code, r²SCAN single point (42 atoms, 3×3×3 k-mesh): 23 s on 4 vCPUs (Intel Xeon 6975P-C).", "Our DFT code, HSE06 single point with band energies (42 atoms, 3×3×3 k-mesh, bands at 1 k-point): 2.4 min on 16 vCPUs (AMD EPYC).", "Our DFT code, r²SCAN single point with band energies (42 atoms, 54 k-points, bands at 4 k-points): 15 s on 16 vCPUs (AMD EPYC).", "Our DFT code, r²SCAN DFPT Γ-point phonons, permittivity and Born charges with their ground state (42 atoms, 3×3×3 k-mesh, further k-points of its own for the field's response): 3.0 min on 16 vCPUs (AMD EPYC).", "pydefect, finite-size charge corrections, 27 runs: 2 to 3 s each on 4 vCPUs, summing to 56 s.", "Its runs, timed or not, include those on the perfect crystal, and any on an element, but not those behind its hull of competing phases."]}}